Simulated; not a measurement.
{"formula": "CsTmSiS4", "space_group": "P2_12_12_1", "property": "piezoelectric response", "method": {"name": "r²SCAN+rVV10, from the Berry phases and stresses of strained cells, the Born charges and the vibrations at Γ, at 0 K, with the response to a field in r²SCAN", "program": "our DFT code", "known_error": "In our tests of r²SCAN on three crystals like wurtzite, d₃₃ was 2 to 20% from the measured one, and a soft crystal's coefficients, or those whose electrons' and atoms' parts largely cancel, can be much further off; none of those tests used our PAW files with 4f in the core."}, "notes": ["The coefficients are the independent ones of one domain, in Voigt's notation, with x along a and y in the plane of a and b. e is for a held strain, and d for a free crystal. Both change sign in the inverted crystal.", "The remaining notes are on the crystal's structure and ground state.", "Tm is calculated as trivalent, with its 4f electrons held in the core, so their moment and levels are left out. Its PAW file is pslibrary's, regenerated with an added f projector that was set by agreement with VASP.", "Tm's empty 4f level may really lie below the conduction band, and narrow the gap.", "The gap in r²SCAN+rVV10 is usually too narrow, unless a real 4f level lies inside it."], "caution": "Some of these results are doubtful; see the notes after them.", "values": {"largest_longitudinal_e_C_per_m2": 0.0, "largest_longitudinal_d_pC_per_N": 0.4, "largest_shear_d_pC_per_N": 3.5, "size_of_hydrostatic_d_pC_per_N": 0.0, "largest_longitudinal_g_mV_m_per_N": 5.1, "largest_thickness_coupling_k2_percent": 0.0, "largest_shear_thickness_coupling_k2_percent": 0.0, "largest_clamped_film_e31f_C_per_m2": 0.04, "largest_harvesting_figure_GPa": 0.02, "e_C_per_m2": {"e14": 0.01, "e25": 0.02, "e36": -0.04}, "d_pC_per_N": {"d14": 0.6, "d25": 3.5, "d36": -2.0}, "elastic_constants_GPa": {"C11": 64.0, "C12": 16.8, "C13": 10.7, "C22": 80.7, "C23": 11.7, "C33": 52.7, "C44": 12.0, "C55": 6.6, "C66": 17.9}}, "structure": {"cell": {"a": 6.25, "b": 6.625, "c": 17.516}, "sites": [["Cs", "4a", 0.0009, 0.0104, 0.0309], ["Tm", "4a", 0.2081, 0.5185, 0.7282], ["Si", "4a", 0.2099, 0.0211, 0.3321], ["S", "4a", 0.0578, 0.5158, 0.0958], ["S", "4a", 0.0632, 0.7458, 0.8523], ["S", "4a", 0.1011, 0.2454, 0.8431], ["S", "4a", 0.1039, 0.0787, 0.2194]], "relaxed_in": "r²SCAN+rVV10", "starting_structure": "a measured one from the Crystallography Open Database"}, "ground_state": {"method": "r²SCAN+rVV10", "program": "our DFT code", "energy_above_hull_meV_per_atom": 0, "magnetic_order_without_4f_moments": "none"}, "notes_on_the_results": {"notes": ["The longitudinal e is largest in size along (x, y, z) = (0.58, 0.58, 0.58), at 0.00 C/m². Of that, 0.00 comes from the electrons with the atoms held, and 0.00 from the atoms' shifts.", "A plate's most nearly longitudinal thickness vibration has a coupling k² of under 0.1%, however the plate is cut. A shear thickness vibration's k² is under 0.1% in any cut.", "In a film that its substrate holds in the plane, the transverse coefficient e₃₁,f, which is the charge on its faces for a stretch in the plane, is up to 0.04 C/m² in size, with the film's normal along (x, y, z) = (0.22, 0.22, 0.95). The harvesting figure e₃₁,f²/ε is under 0.1 GPa.", "In size, the largest longitudinal d is 0.4 pC/N, along (x, y, z) = (0.58, 0.58, 0.58). The largest voltage coefficient g of a plate with electrodes on its faces, which is d over the free crystal's permittivity, both along its normal, is 5.1 mV m/N, along (x, y, z) = (0.54, 0.54, 0.64). The largest shear coefficient of any cut is 3.5 pC/N in size, with the field along b, and the shear in the plane normal to the field. The crystal isn't polar, so an equal pressure on all sides gives no polarisation.", "No total e here reaches 0.1 C/m², and two programs' values can differ by 0.02 C/m², so e and the figures that follow from it are rough.", "The lowest vibration at Γ, at 19 cm⁻¹, is too near zero to tell whether the crystal would distort."]}, "run_times": {"this_property": ["Our DFT code, r²SCAN+rVV10 finite-difference Γ-point phonons with their ground state (28 atoms, 18 k-points): 37 min on 16 vCPUs (AMD EPYC).", "Our DFT code, r²SCAN DFPT permittivity and Born charges with their ground state (28 atoms, 18 k-points, 4×4×4 k-mesh for the field's response in a reduced basis): 5.3 min on 16 vCPUs (AMD EPYC).", "Our DFT code, r²SCAN+rVV10 single point with Berry-phase polarisation, 7 runs (28 atoms, 32 k-points): 20 to 29 s each on 16 vCPUs (AMD EPYC), summing to 2.6 min.", "Together these used 12 vCPU-hours."]}}